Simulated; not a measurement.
{"formula": "Zn(IO3)(OH)", "space_group": "Cc", "property": "electric field gradients and quadrupole couplings", "method": {"name": "r²SCAN+rVV10", "program": "dft", "known_error": "In our tests on 74 crystals, 83 quadrupole couplings of various elements lay typically 10% from the measured ones, and within 25% four times in five, though small ones can be far off."}, "notes": ["The gradients are for atoms at rest. Vzz is the tensor's principal value of largest size. A coupling is the size of eQVzz/h, for the isotope's tabulated quadrupole moment Q (Stone, IAEA, INDC(NDS)-0833, 2021). A site's number counts its element's sites in the structure's order.", "Spin–orbit coupling is left out, which can move the gradients at and beside I. In our tests it moved some heavy elements' by next to nothing, and Bi's in Bi₂Se₃ by over half.", "Our tests had no ²H. Where water or a CH₃, NH₃ or NH₄ group turns, a measured coupling is an average, and can be far smaller.", "The remaining notes are on the crystal's structure and ground state.", "The gap in r²SCAN+rVV10 is typically 20 to 30% too narrow, by our tests."], "caution": "Some of these results are doubtful; see the notes after them.", "values": {"sites": {"Zn": {"Vzz_1e21_V_per_m2": -4.51, "asymmetry": 0.94, "isotope": "67Zn", "quadrupole_coupling_size_MHz": 13.3, "highest_NQR_line_MHz": 3.56}, "H": {"Vzz_1e21_V_per_m2": 4.04, "asymmetry": 0.03, "isotope": "2H", "quadrupole_coupling_size_MHz": 0.279, "highest_NQR_line_MHz": 0.212}, "I": {"Vzz_1e21_V_per_m2": -53.1, "asymmetry": 0.2, "Vzz_axis": "at 59° to its shortest bond (to O)", "isotope": "127I", "quadrupole_coupling_size_MHz": 883, "highest_NQR_line_MHz": 263}, "O1": {"Vzz_1e21_V_per_m2": 13.9, "asymmetry": 0.29, "isotope": "17O", "quadrupole_coupling_size_MHz": 8.62, "highest_NQR_line_MHz": 2.55}, "O2": {"Vzz_1e21_V_per_m2": 13.8, "asymmetry": 0.29, "isotope": "17O", "quadrupole_coupling_size_MHz": 8.53, "highest_NQR_line_MHz": 2.52}, "O3": {"Vzz_1e21_V_per_m2": 13.4, "asymmetry": 0.36, "isotope": "17O", "quadrupole_coupling_size_MHz": 8.29, "highest_NQR_line_MHz": 2.43}, "O4": {"Vzz_1e21_V_per_m2": 9.96, "asymmetry": 0.6, "isotope": "17O", "quadrupole_coupling_size_MHz": 6.17, "highest_NQR_line_MHz": 1.74}}}, "structure": {"cell": {"a": 5.522, "b": 11.221, "c": 6.261, "beta": 96.69}, "sites": [["Zn", "4a", 0, 0.0451, 0], ["H", "4a", 0.2035, 0.4356, 0.7538], ["I", "4a", 0.3845, 0.1808, 0.7186], ["O", "4a", 0.1517, 0.343, 0.406], ["O", "4a", 0.1518, 0.1927, 0.9026], ["O", "4a", 0.3267, 0.0278, 0.6291], ["O", "4a", 0.3799, 0.4301, 0.7813]], "relaxed_in": "r²SCAN+rVV10", "starting_structure": "a calculated one from the Materials Project"}, "ground_state": {"method": "r²SCAN+rVV10", "program": "dft", "energy_above_hull_meV_per_atom": 56, "magnetic_order": "none"}, "notes_on_the_results": {"notes": ["By Löwdin's projections, I's p orbital along the axis of Vzz holds 1.16 electrons, and the two across it 0.84 each on average. These counts move charge from anions to cations, so they compare only between sites with like neighbours, and to about 0.03 electron. In our tests such counts followed large changes of a gradient, but not always those of about 10%.", "Where the asymmetry is near 1, Vzz's sign and axis say little.", "The remaining notes are on the crystal's structure and ground state.", "Another structure of this formula, in space group Cc too but with its atoms arranged differently, lies 6 meV per atom below the crystal."]}, "run_times": {"this_property": ["r²SCAN+rVV10 single point with electric field gradients (14 atoms, 240 k-points): 14 s on 16 vCPUs (AMD EPYC).", "r²SCAN+rVV10 single point (14 atoms, 240 k-points): 20 s on 16 vCPUs (AMD EPYC).", "Together these used 9.1 vCPU-minutes."]}}